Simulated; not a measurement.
{"formula": "Rb3LiPa2S6", "space_group": "C2/m", "property": "band gap", "method": {"name": "HSE06, without phonons or spin–orbit coupling", "program": "dft", "known_error": "We have no test on such magnets, and in our tests on four magnetic dioxides of actinides HSE06 missed the measured gap by 0.3 eV on average."}, "notes": ["Spin–orbit coupling, which is left out, splits a partly filled f shell, and may change this gap markedly.", "Coordinates of k are in the reciprocal axes of the conventional cell.", "The remaining notes are on the crystal's structure and ground state.", "Few compounds of Pa have been made, so a missing competing phase is likelier than usual.", "A partly filled 5f shell has several states in r²SCAN, and a calculation can end in one that is up to 0.1 eV per atom above the lowest, with another gap and another ranking of the magnetic orders.", "r²SCAN puts the filled 5f levels of protactinium too high and the empty ones too low, so the real gap may be much wider than r²SCAN's.", "r²SCAN+rVV10 can choose the wrong magnetic order, or give one to a crystal that really has none."], "caution": "The crystal's structure or ground state is in some doubt; see the notes after the results.", "values": {"band_gap_eV": 2.19, "gap_type": "direct", "valence_top_at": "zone-boundary point k = (0.5, 0.5, −0.5)", "conduction_bottom_at": "zone-boundary point k = (0.5, 0.5, −0.5)", "least_direct_gap_eV": 2.19, "band_gap_with_spin_orbit_eV": null}, "structure": {"cell": {"a": 7.109, "b": 12.33, "c": 7.926, "beta": 107.16}, "sites": [["Rb", "2a", 0, 0, 0], ["Rb", "4g", 0, 0.3417, 0], ["Li", "2d", 0, 0.5, 0.5], ["Pa", "4h", 0, 0.1672, 0.5], ["S", "4i", 0.2188, 0, 0.6909], ["S", "8j", 0.2393, 0.3258, 0.6967]], "relaxed_in": "r²SCAN+rVV10", "starting_structure": "a calculated one from the Alexandria database"}, "ground_state": {"method": "r²SCAN+rVV10", "program": "dft", "energy_above_hull_meV_per_atom": 15, "band_gap_eV": 0.77, "band_gap_with_spin_orbit_eV": 0.61, "magnetic_order": "antiferromagnetic"}, "notes_on_the_results": {"notes": ["The valence bands are as high at the zone-boundary point k = (0, 1, 0), to within 0.01 eV.", "HSE06 with spin–orbit coupling isn't set up here for magnets. The change that the coupling makes in r²SCAN+rVV10 would leave a gap of 2.03 eV, but what it does to this partly filled shell there needn't hold in HSE06.", "The remaining notes are on the crystal's structure and ground state.", "The ground state's moments on protactinium are the spins alone, without the orbital moments that spin–orbit coupling brings. The real moments on protactinium, and their order, may be quite different, or they may vanish."]}, "run_times": {"this_property": ["HSE06 single point with band energies, 2 runs (12 atoms, 3×3×3 k-mesh, bands at 5 k-points, spin-polarised): 3.5 to 5.1 min each on 16 vCPUs (Intel Xeon).", "PBEsol+U single point, 2 runs (12 atoms, 8 k-points, spin-polarised): 30 to 99 s each on 4 vCPUs (Intel Xeon).", "PBEsol+U search for the lowest filling of the orbitals (12 atoms, 8 k-points, spin-polarised, light settings): 3.2 min on 4 vCPUs (Intel Xeon).", "Together these used 2.6 vCPU-hours."]}}